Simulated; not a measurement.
{"formula": "K2Na2Eu4Ta2O13", "space_group": "C2/c", "property": "magnetic ordering temperature, exchange couplings and magnons", "method": {"name": "r²SCAN+U (U = 5.4 eV on Eu) linear response, with a classical Monte Carlo", "program": "The DFT code and UppASD 6.0.2", "known_error": "Our tests had too few crystals with such spins to give its error."}, "notes": ["These values belong to the calculated collinear order, which may well not be the real one, and another order would have others.", "The spins are turned slightly, with all the electrons free to relax, and the energy is mapped on E = −Σ J e·e over pairs of unit vectors, so a positive J favours parallel spins.", "The response is on a k-mesh of 36 points, with 472 empty bands and a smearing of 0.05 eV.", "The Curie–Weiss temperature is much rougher than an ordering temperature, and can have the wrong sign where couplings compete.", "With the same couplings, quantum spins S would have mean-field and Curie–Weiss temperatures (S + 1)/S times as large as these classical ones.", "The model leaves out the spins' dipolar energy, which matters where they order at a few kelvin.", "With a U the couplings and magnons may still be too strong. Classical spins order too low, which can hide that in the temperature.", "An element's sites are numbered as they come in the structure.", "The values leave out spin–orbit coupling.", "The remaining notes are on the crystal's structure and ground state.", "r²SCAN puts Eu's filled 4f levels too high, which narrows the gap of a compound of divalent Eu or closes it, and its volume can be 5% too small. It also binds trivalent Eu too weakly, by about 0.6 eV for each Eu atom beyond its usual error, in our test against measurement.", "Beside the open 4f shell of trivalent Ce, Eu or Yb, the gap in r²SCAN usually opens at the 4f levels, and was 4 to 8 times too narrow in our tests on five oxides.", "r²SCAN can choose the wrong magnetic order, or give one to a crystal that really has none."], "caution": "Some of these results are doubtful; see the notes after them.", "structure": {"cell": {"a": 24.121, "b": 5.66, "c": 11.206, "beta": 116.6}, "sites": [["K", "8f", 0.2496, 0.0487, 0.1329], ["Na", "8f", 0.1586, 0.4652, 0.5236], ["Eu", "8f", 0.0627, 0.4663, 0.6743], ["Eu", "8f", 0.0627, 0.0416, 0.9485], ["Ta", "8f", 0.151, 0.0316, 0.2818], ["O", "4e", 0, 0.7417, 0.25], ["O", "8f", 0.001, 0.2508, 0.4786], ["O", "8f", 0.1021, 0.2298, 0.342], ["O", "8f", 0.1307, 0.1912, 0.6376], ["O", "8f", 0.1321, 0.2736, 0.1418], ["O", "8f", 0.1339, 0.2277, 0.8754], ["O", "8f", 0.2357, 0.0591, 0.3763]], "relaxed_in": "r²SCAN", "starting_structure": "a measured one from the Crystallography Open Database"}, "values": {"curie_temperature_K": null}, "ground_state": {"method": "r²SCAN", "program": "dft", "energy_above_hull_meV_per_atom": 0, "magnetic_order": "ferromagnetic", "kind_of_order_is_decided_in_this_method": false}, "notes_on_the_results": {"notes": ["None of the figures below is given as a value, since its Eu has the moment of the trivalent ion, whose real orbital moment cancels its spin, so that the real crystal may lack the model's spins on Eu.", "In this calculation it is an insulator. Its spins are Eu1 6.00 and Eu2 6.00 μB, with what they induce around them.", "The chief couplings in meV, each with the first atom's number of such neighbours: Eu1–Eu2 +0.29 (1 at 3.62 Å), +0.02 (1 at 3.76 Å), −0.10 (1 at 3.83 Å), −0.06 (1 at 3.90 Å), −0.37 (1 at 4.23 Å), −0.36 (1 at 4.48 Å); Eu2–Eu2 −0.04 (1 at 3.72 Å); Eu1–Eu1 −0.12 (1 at 3.74 Å).", "All of one atom's couplings add up to: Eu1 −0.78, Eu2 −0.71 meV. The model fades them out between 7 and 14 Å, and each sum is of the faded ones, though the chief couplings are given whole.", "Cooled in UppASD, the model ends in a spiral or canted state, 0.86 meV per spin below this order. In that state the Eu1–Eu2 pairs at 4.23 Å that are parallel in this order have a mean cosine of −1.00, and the Eu1–Eu2 pairs at 4.48 Å that are parallel in this order have a mean cosine of −1.00.", "In a classical Monte Carlo (UppASD) the cooled state orders at 1.3 K, against 3.8 K in mean field. That state isn't the collinear order that was calculated. Couplings from small turns may not hold so far from the calculated order, so they suggest only that turning some spins would lower it. In one direction its order has next to no stiffness, since its layers or chains are hardly coupled or since couplings cancel, and a lone layer or chain of such spins never quite orders. So the Monte Carlo's figure is only an estimate: the temperature at which the order spreads across the finite sample that was simulated, or across one of its layers. Whether and where the real crystal orders would depend on its anisotropy and on quantum fluctuations, which are left out. The Curie–Weiss temperature is −2.9 K for these classical spins.", "In our tests this response put near neighbours' couplings up to about 4 meV too far in favour of the order that it started from. With couplings as weak as these, that can decide whether the order is stable, and raise its temperature and its magnons' energies and speeds.", "The remaining notes are on the crystal's structure and ground state.", "Its Eu has a moment of about 6 μB, which marks it as trivalent, or nearly so. The real trivalent ion has no moment in its ground state, since its orbital moment, which is left out here, cancels its spin. r²SCAN also puts its one empty majority-spin 4f level at or just above the Fermi level, which closes any real gap or makes it far too narrow.", "The magnetic order is undecided, since the lowest states are too close to rank with confidence."]}, "run_times": {"this_property": ["r²SCAN+U single point (46 atoms, 24 k-points, spin-polarised, light settings): 21 s on 16 vCPUs (AMD EPYC).", "r²SCAN+U single point with exchange couplings (46 atoms, 36 k-points, spin-polarised): 25 min on 32 vCPUs (AMD EPYC).", "UppASD, classical Heisenberg Monte Carlo temperature scan with the model's ground state (8 spins and 514 couplings per cell, supercells of some thousands of spins): 57 s on 16 vCPUs (AMD EPYC).", "Together these used 13 vCPU-hours."]}}